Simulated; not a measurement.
{"formula": "NiV2O6", "space_group": "C2/c", "property": "lattice thermal conductivity", "of": {"temperature_K": 600}, "method": {"name": "the phonons' Boltzmann equation with three-phonon, four-phonon and isotope scattering but none by spins, and wave-like tunnelling between branches, on forces from r²SCAN+U", "program": "The DFT code, phono3py 4.13 and FourPhonon 1.3, with our own scripts for the force constants", "known_error": "In our test of r²SCAN near 300 K on 7 crystals with such strongly damped phonons, it was typically a factor of 1.4 from the measured value, and mostly too low. None of those was a metal or a magnet, or held hydrogen."}, "notes": ["The crystal is taken as perfectly ordered, and any mixing of its elements on one kind of site, as in a solid solution, would usually lower the conductivity, and greatly if their masses differ widely.", "The conductivity is a mean over directions, for the perfect lattice as it is at 0 K, whether or not that survives to this temperature.", "The force constants were fitted to the forces in 78 randomly displaced supercells, with Born charges found by perturbation theory with PBEsol+U, on the crystal as relaxed in that, with a U of 6.2 eV on Ni and 2.4 eV on V.", "The forces are those of the ferromagnetic state that was calculated, at 0 K. Heat that the spins carry is left out, and so is their scattering of phonons. That scattering would lower the lattice's part, above all where the spins are disordered. In our test at 300 K, MnF₂, MnO and MnTe, and NiO and Fe₂O₃ with a U, came out at 0.7 to 1.4 times their measured conductivities, but Cr₂O₃ at 3.4 times.", "The strongest bonds set the cubic forces' share, which says little of a loosely held atom.", "The carriers' medians are weighted by the heat that each mode carries, and that of the free path needn't be the product of the other two. These medians follow whichever modes still carry the heat, so more scattering can raise them.", "Branches are counted from the lowest at each wavevector.", "The phonons' mesh has 350 wavevectors, and a listed mode's share of the heat is that of all its equivalent wavevectors together. The modes nearest Γ also stand for the longer waves that the mesh misses, so their shares, and those of the lowest frequencies, depend on the mesh. The four-phonon rates are sampled at random, so the lifetime and share of a mode that is scattered mostly that way can be far off.", "Tunnelling between branches is in the conductivity, and is left out of the shares of the heat and of the medians.", "An element's sites are numbered in the order in which the structure lists them.", "The heat capacity and the diffusivity too are the vibrations' alone.", "Wavevectors q are in the reciprocal axes of the conventional cell.", "The remaining notes are on the crystal's structure and ground state.", "In our tests on oxides of divalent Mn or Ni, the gap in r²SCAN with a U was mostly too narrow, by up to 1.8 eV.", "r²SCAN+U can choose the wrong magnetic order, or give one to a crystal that really has none."], "caution": "Some of these results are doubtful; see the notes after them.", "values": {"conductivity_W_per_m_K": 1.9, "conductivity_by_axis_W_per_m_K": {"a": 1.7, "b": 1.8, "c": 2.5}, "principal_conductivities_W_per_m_K": [1.5, 1.8, 2.5], "isotopically_pure_conductivity_W_per_m_K": 1.9, "conductivity_in_100_nm_grains_W_per_m_K": 1.8, "conductivity_by_axis_within_one_100_nm_grain_W_per_m_K": {"a": 1.6, "b": 1.6, "c": 2.4}, "frequency_below_which_heat_is_carried_in_100_nm_grains_cm-1": {"50%": 103, "90%": 761}, "percent_of_heat_by_the_lowest_three_branches_in_100_nm_grains": 46, "lattice_thermal_diffusivity_mm2_per_s": 0.67, "isochoric_heat_capacity_MJ_per_m3_K": 2.85, "heat_carriers": {"median_free_path_nm": 1.9, "median_speed_km_per_s": 2.8, "median_lifetime_ps": 0.79, "percent_of_heat_capacity_that_carries_half_the_heat": 3.1}, "frequency_below_which_heat_is_carried_cm-1": {"50%": 83, "90%": 749}, "percent_of_heat_by_frequency_cm-1": {"0 to 100": 53, "100 to 200": 20, "200 to 300": 6, "300 to 400": 2, "400 to 500": 0, "500 to 600": 2, "600 to 700": 1, "700 to 800": 7, "800 to 900": 5, "over 900": 2}, "percent_of_heat_by_branch": {"1": 17, "2": 21, "3": 12, "4": 2, "5": 3, "6": 3, "7 to 54": 42}, "modes_that_carry_the_most_heat": [{"branch": 3, "at": "q = (0, 1/5, 0)", "equivalent_wavevectors": 2, "frequency_cm-1": 38, "speed_km_per_s": 4.9, "lifetime_ps": 7.6, "percent_of_heat": 2.7}, {"branch": 2, "at": "q = (0, 0, 1/7)", "equivalent_wavevectors": 2, "frequency_cm-1": 27, "speed_km_per_s": 2.9, "lifetime_ps": 17, "percent_of_heat": 2.3}, {"branch": 3, "at": "q = (1/5, 0, 0)", "equivalent_wavevectors": 2, "frequency_cm-1": 41, "speed_km_per_s": 5.5, "lifetime_ps": 5.0, "percent_of_heat": 2.0}, {"branch": 1, "at": "q = (0, 1/5, 0)", "equivalent_wavevectors": 2, "frequency_cm-1": 21, "speed_km_per_s": 2.5, "lifetime_ps": 20, "percent_of_heat": 2.0}, {"branch": 2, "at": "q = (1/5, 1/5, 0)", "equivalent_wavevectors": 4, "frequency_cm-1": 33, "speed_km_per_s": 3.1, "lifetime_ps": 8.3, "percent_of_heat": 1.9}, {"branch": 1, "at": "q = (1/5, 1/5, 0)", "equivalent_wavevectors": 4, "frequency_cm-1": 29, "speed_km_per_s": 2.8, "lifetime_ps": 9.9, "percent_of_heat": 1.9}, {"branch": 1, "at": "q = (1/5, 0, 0)", "equivalent_wavevectors": 2, "frequency_cm-1": 23, "speed_km_per_s": 3.1, "lifetime_ps": 14, "percent_of_heat": 1.8}, {"branch": 2, "at": "q = (0, 1/5, 1/7)", "equivalent_wavevectors": 4, "frequency_cm-1": 40, "speed_km_per_s": 3.4, "lifetime_ps": 5.0, "percent_of_heat": 1.5}], "heat_capacity_weighted_anharmonic_linewidth_percent_of_frequency": 6.8, "that_linewidth_without_four_phonon_scattering_percent": 4.4, "cubic_forces_at_classical_thermal_displacements_percent_of_harmonic": 22, "four_phonon_percent_of_heat_carrying_phonons_scattering": 38, "tunnelling_percent_of_conductivity": 37}, "structure": {"cell": {"a": 9.902, "b": 8.893, "c": 5.742, "beta": 110.99}, "sites": [["Ni", "4e", 0, 0.0833, 0.25], ["V", "8f", 0.2039, 0.4078, 0.2427], ["O", "8f", 0.1138, 0.0809, 0.6392], ["O", "8f", 0.1386, 0.4896, 0.9436], ["O", "8f", 0.1466, 0.2331, 0.2248]], "relaxed_in": "r²SCAN+U (U = 2.4 eV on Ni and 1 eV on V)", "starting_structure": "a calculated one from the Materials Project"}, "ground_state": {"method": "r²SCAN+U", "program": "dft", "energy_above_hull_meV_per_atom": 1, "magnetic_order": "ferromagnetic", "kind_of_order_is_decided_in_this_method": false}, "notes_on_the_results": {"notes": ["The direction of the lowest principal value lies 5° from the normal to b and c.", "The conductivity would be 51% higher without four-phonon scattering, and unchanged in the relaxation-time approximation.", "Our own correction for the longest sound waves, which phono3py's mesh samples poorly, gives 7% of the conductivity.", "The grains' walls are taken to scatter every phonon. The conductivity in grains includes 0.70 W/(m K) of tunnelling, which was calculated again with the walls' scattering added to the modes' widths. The values by axis within one grain include tunnelling.", "Tunnelling isn't calculated again for the mean values without four-phonon scattering and with one isotope of each element, but is held at 0.70 W/(m K).", "By the fitted force constants, the lowest optical mode at Γ is 79 cm⁻¹, with 81% of its kinetic energy on O (56% on O2 and 22% on O3) and 11% on Ni; and the lowest mode of the waves that double the cell, at the zone-boundary point q = (1, 0, 0), is 26 cm⁻¹, with 58% of its kinetic energy on O (31% on O3 and 22% on O2) and 42% on V. Under 40 cm⁻¹ the fit can be off by tens of cm⁻¹, and can hide a weak instability. A mode can be low because its atoms are heavy, so these shares needn't show which atom is held most loosely.", "At 600 K its phonons are strongly damped. Heat then also shifts their frequencies, which is left out, and can change the value by a third or more.", "A separate calculation of its harmonic spectrum, by frozen waves, found no imaginary mode at its own wavevectors.", "The remaining notes are on the crystal's structure and ground state.", "The magnetic order is undecided, since the lowest states are too close to rank with confidence.", "The gap depends on the order: in r²SCAN+U and on the same k-points, another state, with opposed spins and no net moment, has a gap that is 0.08 eV wider."]}, "run_times": {"this_property": ["Drawing of randomly displaced supercells: 2 s on 4 vCPUs (AMD EPYC).", "r²SCAN+U single point, 33 runs (spin-polarised): from 41 s (72 atoms, 4 k-points) to 6.5 min (90 atoms, 2×2×2 k-mesh) on 4 vCPUs, summing to 52 min.", "r²SCAN+U single point, 43 runs (spin-polarised): from 15 s (54 atoms, 2×2×2 k-mesh) to 74 s (90 atoms, 2×2×2 k-mesh) on 16 vCPUs, summing to 26 min.", "r²SCAN+U single point, 6 runs (spin-polarised): from 4 s (72 atoms, 2×2×2 k-mesh) to 5 s (90 atoms, 6 k-points) on one H100 GPU, summing to 25 s.", "PBEsol+U single point, 2 runs (18 atoms, spin-polarised): 11 s (36 k-points) and 36 s (168 k-points) on 4 vCPUs (Intel Xeon).", "PBEsol+U relaxation (18 atoms, 36 k-points, spin-polarised, 5 steps): 13 s on 4 vCPUs (AMD EPYC 9R45).", "PBEsol+U single point with band energies (18 atoms, 168 k-points, bands at 108 k-points, spin-polarised): 4 s on one H100 GPU.", "PBEsol+U single point with band energies (18 atoms, 168 k-points, bands at 45 k-points, spin-polarised): 56 s on 4 vCPUs (Intel Xeon Platinum 8488C).", "PBEsol+U DFPT permittivity and Born charges with their ground state (18 atoms, 60 k-points, 240-point k-mesh for the field's response in a reduced basis, spin-polarised): 3.7 min on one H100 GPU.", "phono3py and FourPhonon, phonon Boltzmann transport with three-phonon scattering and randomly sampled four-phonon processes, after a fit of force constants to given forces (18 atoms, 350 three-phonon q-points): 3.8 min on 16 vCPUs (Intel Xeon).", "Together these used 11 vCPU-hours and 4.2 min of an H100."]}}